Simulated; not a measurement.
{"formula": "C9H5ClN2OS", "space_group": "P-1", "property": "Bader charges", "method": {"name": "r²SCAN+rVV10, with Bader's analysis of the density", "program": "our DFT code", "known_error": "In our tests on over 100 crystals, our DFT code's and VASP's mean charges of an element differed by 0.01 e in the median, and by about 0.3 e at most, in perchlorates, where our DFT code's match a calculation with all the electrons."}, "notes": ["Sites are numbered by element in the order of the structure's list, and are given only where an element's atoms differ by 0.05 e or more.", "A Bader charge is not an oxidation state: in a salt it's usually smaller, and in an alloy it also counts how the atoms share the space.", "Our own script averages the atoms' charges, and gives any maximum of the density on a bond between two like atoms of a non-metal or metalloid to those atoms.", "The remaining notes are on the crystal's structure and ground state.", "In a crystal of molecules, the gap in r²SCAN+rVV10 was typically 35 to 45% narrower than by G₀W₀ in our tests."], "values": {"mean_charges_e": {"C": 0.33, "H": 0.13, "O": -1.14, "N": -1.27, "S": 0.28, "Cl": -0.25}, "charges_of_unlike_sites_e": {"C1": 0.05, "C2": 0.0, "C3": 0.02, "C4": 0.04, "C5": 0.98, "C6": 0.04, "C7": 0.39, "C8": 1.06, "C9": 0.43, "H1": 0.11, "H2": 0.16, "H3": 0.11, "H4": 0.09, "H5": 0.15, "N1": -1.3, "N2": -1.24}, "mean_basin_volumes_Å3": {"C": 9.3, "H": 5.9, "O": 14.3, "N": 19.1, "S": 24.7, "Cl": 29.6}}, "structure": {"cell": {"a": 4.429, "b": 9.115, "c": 11.934, "alpha": 110.66, "beta": 95.78, "gamma": 94.18}, "sites": [["C", "2i", 0.043, 0.2591, 0.4704], ["C", "2i", 0.0833, 0.2732, 0.8655], ["C", "2i", 0.0977, 0.3335, 0.389], ["C", "2i", 0.079, 0.7153, 0.7239], ["C", "2i", 0.117, 0.6095, 0.1379], ["C", "2i", 0.1846, 0.8656, 0.5542], ["C", "2i", 0.3021, 0.8396, 0.7481], ["C", "2i", 0.332, 0.9714, 0.1727], ["C", "2i", 0.3578, 0.9152, 0.6675], ["H", "2i", 0.0403, 0.6577, 0.7872], ["H", "2i", 0.1147, 0.1993, 0.7741], ["H", "2i", 0.2248, 0.9192, 0.4884], ["H", "2i", 0.2788, 0.4302, 0.4139], ["H", "2i", 0.3036, 0.3328, 0.9168], ["O", "2i", 0.4938, 0.087, 0.1482], ["N", "2i", 0.2777, 0.5146, 0.1361], ["N", "2i", 0.4045, 0.9633, 0.2781], ["S", "2i", 0.0609, 0.8493, 0.0556], ["Cl", "2i", 0.2754, 0.3257, 0.6091]], "relaxed_in": "r²SCAN+rVV10", "starting_structure": "a measured one from the Crystallography Open Database"}, "ground_state": {"method": "r²SCAN+rVV10", "program": "our DFT code", "energy_above_hull_meV_per_atom": 361, "magnetic_order": "none"}, "notes_on_the_results": {"notes": ["The remaining notes are on the crystal's structure and ground state.", "Its volume ends 7% smaller than in the measured structure from which it began. The calculation leaves out thermal and zero-point expansion."]}, "run_times": {"this_property": ["Our DFT code, r²SCAN+rVV10 single point with Bader charges (38 atoms, 96 k-points): 30 s on 16 vCPUs (AMD EPYC)."]}}